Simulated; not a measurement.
{"formula": "CrFe14Ir", "space_group": "Cmmm", "property": "plasma frequency and Fermi velocity", "method": {"name": "r²SCAN", "program": "The DFT code and BoltzTraP2 26.3.1", "known_error": "In our tests on 28 metals, its plasma frequencies missed the measured ones by 13% in the median and were mostly too high, most of all in the magnets Fe and FeSn, at 1.7 and 2.6 times the measured."}, "notes": ["BoltzTraP2 interpolated the bands from 3543 irreducible k-points. The sums over the Fermi surface are at 300 K, without spin–orbit coupling. The plasma frequency is Drude's, unscreened. All electrons are taken to have one mean free path λ, which isn't calculated. Correlations that make electrons heavier are left out.", "These are the figures of the magnetic order that is given, and can change much with that order.", "The remaining notes are on the crystal's structure and ground state.", "r²SCAN puts the magnetic metals Cr, Fe and Co too low in energy beside many of their compounds, so one that has been made can seem unstable, most of all where that element is among its competing phases.", "The magnetic orders were compared without spin–orbit coupling, which is strong on Ir, and can change which is lowest.", "r²SCAN can give a metal moments that are too large, or that the real one lacks, and can choose the wrong order."], "structure": {"cell": {"a": 5.723, "b": 8.253, "c": 8.155}, "sites": [["Cr", "2a", 0, 0, 0], ["Fe", "2c", 0.5, 0, 0.5], ["Fe", "2d", 0, 0, 0.5], ["Fe", "4e", 0.25, 0.25, 0], ["Fe", "4f", 0.25, 0.25, 0.5], ["Fe", "8n", 0, 0.2498, 0.251], ["Fe", "8o", 0.2498, 0, 0.2574], ["Ir", "2b", 0.5, 0, 0]], "relaxed_in": "r²SCAN", "starting_structure": "a calculated one from the Alexandria database"}, "values": {"plasma_frequency_eV": 4.25, "rms_fermi_velocity_1e5_m_per_s": 4.16, "resistivity_times_mean_free_path_1e-16_ohm_m2": 13.3, "lowest_plasma_frequency_eV": 4.13, "highest_plasma_frequency_eV": 4.47, "resistivity_times_mean_free_path_along_best_axis_1e-16_ohm_m2": 12.6, "resistivity_times_mean_free_path_along_worst_axis_1e-16_ohm_m2": 13.9, "spin_polarisation_of_current_percent": 42}, "ground_state": {"method": "r²SCAN", "program": "dft", "energy_above_hull_meV_per_atom": 14, "magnetic_order": "ferrimagnetic"}, "notes_on_the_results": {"notes": ["The plasma frequency is 4.47 eV along b, 4.15 along c and 4.13 along a, with a root mean square of 4.25.", "The resistivity times λ is 12.6 × 10⁻¹⁶ Ω m² along b, 13.4 along a and 13.9 along c, with a harmonic mean of 13.3.", "The mean plasma frequency is 3.59 eV for the majority spin and 2.28 eV for the minority spin, which add in squares. In these sums the two spins have 0.19 and 0.29 states per eV and atom, with root-mean-square velocities of 5.54 and 2.89 × 10⁵ m/s. With one relaxation time, the current's spin polarisation is 42%, in favour of the majority spin."]}, "run_times": {"this_property": ["r²SCAN single point with band energies, 32 runs (16 atoms, 1,024 k-points, spin-polarised): from 50 s (bands at 254 k-points) to 3.4 min (bands at 160 k-points) on 16 vCPUs, summing to 52 min.", "BoltzTraP2, band interpolation and Boltzmann transport, 4 runs (16 atoms, 26 bands): from 7 s (78 irreducible k-points) to 18 s (1,281 irreducible k-points) on 4 vCPUs (AMD EPYC), summing to 41 s.", "BoltzTraP2, band interpolation and Boltzmann transport (16 atoms, 26 bands, 3,543 irreducible k-points): 73 s on 32 vCPUs (AMD EPYC).", "Together these used 15 vCPU-hours."]}}